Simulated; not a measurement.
{"formula": "C21H21OP", "space_group": "R3", "property": "relaxed structure and formation energy", "method": {"name": "r²SCAN+rVV10", "program": "dft", "known_error": "On molecular and organic crystals with hydrogen in our tests, none with a Hubbard U, it put 14 formation energies 0.1 eV per atom below their measured enthalpies, and made volumes 5% too small, on average. Its competing phases and elements may have used any of our builds. Put on one zero, their energies agreed within 0.13 meV per atom in nine of ten, but about one magnetic run in fifty ended in another state."}, "notes": ["The hull is built from a list of measured and predicted phases of these elements, in the same method. Most of those were relaxed by a learned potential and then loosely by DFT, which in a few left the potential's cell as it was.", "The formation energy leaves out zero-point energy, which matters with so much hydrogen.", "The cohesive energy is relative to free atoms, and not to free molecules.", "An organic compound can lie far above the hull and still keep, since its bonds change only over high barriers.", "The groups are judged by their atoms' distances, and leave out bonds to metals.", "A label such as C1 counts that element's sites, in the structure's order.", "The formation energy is relative to graphite, H₂ molecules, black P (measured enthalpies usually start from red P or else from white P, which lies higher) and O₂ molecules.", "Our list of phases has no other structure of this formula, so none was compared.", "In a crystal of molecules, the gap in r²SCAN+rVV10 was typically 35 to 45% narrower than by G₀W₀ in our tests."], "structure": {"cell": {"a": 16.261, "c": 5.424}, "sites": [["C", "9b", 0.0026, 0.483, 0], ["C", "9b", 0.0123, 0.5585, 0.6112], ["C", "9b", 0.0628, 0.1897, 0.0822], ["C", "9b", 0.0695, 0.2404, 0.296], ["C", "9b", 0.0963, 0.8649, 0.9068], ["C", "9b", 0.11, 0.0187, 0.0402], ["C", "9b", 0.1516, 0.7807, 0.1589], ["H", "9b", 0.0134, 0.2095, 0.4324], ["H", "9b", 0.064, 0.8711, 0.7381], ["H", "9b", 0.0833, 0.7313, 0.8069], ["H", "9b", 0.104, 0.0293, 0.843], ["H", "9b", 0.1504, 0.3694, 0.4994], ["H", "9b", 0.1669, 0.0846, 0.1185], ["H", "9b", 0.1618, 0.7203, 0.1872], ["P", "3a", 0, 0, 0.1806], ["O", "3a", 0, 0, 0.4563]], "relaxed_in": "r²SCAN+rVV10", "before_relaxation": {"source": "a measured one from the Crystallography Open Database", "space_group": "R3", "cell": {"a": 16.685, "c": 5.468}, "sites": [["C", "9b", 0.0092, 0.4848, 0], ["C", "9b", 0.0144, 0.5587, 0.637], ["C", "9b", 0.0661, 0.1882, 0.0874], ["C", "9b", 0.0677, 0.2357, 0.2941], ["C", "9b", 0.0922, 0.8622, 0.9252], ["C", "9b", 0.1051, 0.0131, 0.0384], ["C", "9b", 0.152, 0.7875, 0.1711], ["H", "9b", 0.0195, 0.2091, 0.4065], ["H", "9b", 0.0612, 0.8623, 0.784], ["H", "9b", 0.0874, 0.7408, 0.8585], ["H", "9b", 0.1017, 0.0196, 0.863], ["H", "9b", 0.1438, 0.3562, 0.4741], ["H", "9b", 0.1576, 0.0697, 0.0988], ["H", "9b", 0.1621, 0.7384, 0.1999], ["P", "3a", 0, 0, 0.1777], ["O", "3a", 0, 0, 0.4498]]}}, "values": {"formation_energy_eV_per_atom": -0.102, "energy_above_hull_meV_per_atom": 124, "cohesive_energy_eV_per_atom": 5.04, "band_gap_eV": 4.23, "gap_is_direct": false, "least_direct_gap_eV": 4.26, "density_g_per_cm3": 1.29, "volume_Å3_per_atom": 9.41, "magnetic_order": "none", "covalent_groups_of_non_metals_per_formula_unit": {"C21H21OP": 1}, "dimensions_of_bonding": 0, "is_polar": true, "nearest_neighbours_Å": {"C–H": 1.08, "C–C": 1.39, "P–O": 1.5}, "neighbours": {"C1, C2, C4, C5 and C7": "1 H at 1.08 Å and 2 C at 1.39 to 1.40 Å (C–C–C 120 to 121°)", "C3": "3 C (2 at 1.40 and 1 at 1.50 Å)", "C6": "2 H at 1.09 and 1.10 Å (109° apart), 1 C at 1.50 Å and 1 P at 1.82 Å (C–C–P 113°)", "H1, H2, H3, H4, H5, H6 and H7": "1 C at 1.08 to 1.10 Å", "P": "1 O at 1.50 Å and 3 C at 1.82 Å", "O": "1 P at 1.50 Å"}, "lowest_mixture_of_other_formulas": [{"formula": "CH4", "space_group": "I-43m", "share_of_atoms": 0.483, "formation_energy_eV_per_atom": -0.258, "structure_is_from": "the Materials Project"}, {"formula": "C", "share_of_atoms": 0.35}, {"formula": "C4H12P2O3", "space_group": "C2/c", "share_of_atoms": 0.159, "formation_energy_eV_per_atom": -0.635, "structure_is_from": "OQMD"}, {"formula": "P", "share_of_atoms": 0.008}], "energy_above_that_mixture_meV_per_atom": 124}, "measured": ["Measured at 293 K: a = 16.685 Å and c = 5.468 Å (Acta Crystallographica C, 2000; COD 2010760). The relaxed volume is 5.8% smaller. In the measured cell, the relaxed fractional coordinates put every atom but H within 0.12 Å of its measured place, and every H within 0.31 Å. A measured place of H is often rough, above all where it was found with X-rays, which hardly see H and put it too near the atom that it is bonded to.", "Measured: volume 9.99 Å³/atom (293 K, diffraction)."], "notes_on_the_results": {"notes": ["DFT reaches this structure both by itself and after a learned potential has taken the relaxation's first steps. No distortion of lower symmetry was looked for, except any that an order of spins or orbitals brings, so the crystal may be unstable against one.", "Its volume ends 6% smaller than in the measured structure from which it began. The calculation leaves out thermal and zero-point expansion.", "The strongest bonds, judged by their lengths, form separate C₂₁H₂₁PO groups, and the shortest contact between those is H–H at 2.12 Å. Between atoms other than H it is C–C at 3.47 Å.", "No moments survive from a start with parallel spins.", "The band gap is indirect, from the zone-boundary point k = (0.5, 0, 0.5) to Γ. The least direct gap lies at Γ. Here k is in the reciprocal axes of the conventional cell."]}, "run_times": {"relaxation_and_ground_state": ["The learned potential PET-MAD, first guess at the structure, which DFT may not use (44 atoms): 1.7 min on 4 vCPUs (AMD EPYC).", "r²SCAN+rVV10 single point, 2 runs (44 atoms, 28 k-points, spin-polarised): 9 to 12 s each on 16 vCPUs (AMD EPYC).", "r²SCAN+rVV10 relaxation, 4 runs (44 atoms): from 8 s (16 k-points, 5 steps) to 21 s (28 k-points, 13 steps) on 16 vCPUs (AMD EPYC), summing to 58 s.", "r²SCAN+rVV10 single point with band energies, 2 runs (44 atoms, 28 k-points): 11 s (bands at 13 k-points) and 14 s (bands at 27 k-points) on 16 vCPUs (AMD EPYC).", "Together these used 34 vCPU-minutes."]}}